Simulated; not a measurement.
{"formula": "NaNiPO4", "space_group": "Pnma", "property": "effective masses", "method": {"name": "r²SCAN+U without spin–orbit coupling or phonons, as the bare bands' conductivity masses, averaged over each edge's carriers at 300 K", "program": "The DFT code and BoltzTraP2 26.3.1"}, "notes": ["A carrier's mass is the harmonic mean over directions.", "The distance to the next band is the least at one k-point, among the states within 0.1 eV of the edge.", "The moments are held in their order, which a real crystal may have lost at 300 K. Another order, even of nearly the same energy, can halve or double a heavy mass.", "Values are capped at 50 mₑ. A heavier mass is only rough, and the interpolation's noise can make it far too light.", "These masses can depend strongly on the U, and with the same U two codes differed by a quarter in one of our tests. Real carriers in such a crystal may hop as small polarons, which are left out.", "Coordinates of k are in the reciprocal axes of the conventional cell.", "The remaining notes are on the crystal's structure and ground state.", "In our tests on oxides of divalent Mn or Ni, the gap in r²SCAN with a U was mostly too narrow, by up to 1.8 eV.", "r²SCAN+U can choose the wrong magnetic order, or give one to a crystal that really has none."], "caution": "Some of these results are doubtful; see the notes after them.", "values": {"electron_mass_mₑ": 17, "electron_masses_by_direction_mₑ": {"along a": 10, "along c": 18, "along b": "over 50"}, "electron_density_of_states_mass_mₑ": 13, "effective_density_of_conduction_states_at_300_K_per_cm3": 1.2e+21, "conduction_bottom_at": "zone-boundary point k = (0, 0.5, 0)", "distance_to_the_next_conduction_band_of_its_spin_eV": 0.0, "hole_mass_mₑ": 3.9, "hole_masses_by_direction_mₑ": {"along a": 3.0, "along b": 4.4, "along c": 4.8}, "hole_density_of_states_mass_mₑ": 7.2, "effective_density_of_valence_states_at_300_K_per_cm3": 4.9e+20, "valence_top_at": "zone-boundary point k = (0, 0.5, 0)", "distance_to_the_next_valence_band_of_its_spin_eV": 0.0}, "structure": {"cell": {"a": 8.819, "b": 6.682, "c": 4.984}, "sites": [["Na", "4c", 0.1466, 0.25, 0.477], ["Ni", "4a", 0, 0, 0], ["P", "4c", 0.3225, 0.25, 0.9678], ["O", "4c", 0.1449, 0.25, 0.9535], ["O", "4c", 0.382, 0.25, 0.261], ["O", "8d", 0.1224, 0.5631, 0.3218]], "relaxed_in": "r²SCAN+U (U = 2.4 eV on Ni)", "starting_structure": "a calculated one from the Materials Cloud three-dimensional crystals database, as copied in the data set Massive Atomic Diversity"}, "ground_state": {"method": "r²SCAN+U", "program": "dft", "energy_above_hull_meV_per_atom": 0, "magnetic_order": "antiferromagnetic"}, "notes_on_the_results": {"notes": ["Electrons, whose edge lies at the zone-boundary point k = (0, 0.5, 0): 10.1 mₑ along a, 18.3 along c and 52 along b, with a harmonic mean of 17.4. Their density-of-states mass, with all bands and valleys, is 13.4 mₑ. At the edge's own wavevector, the next band of its spin lies 0.13 eV higher. Among the states within 0.1 eV of the edge, that vertical distance falls to zero."], "on_the_method": {"known_error": "We have no test on magnets or on bands as narrow as its electrons' and holes', whose masses depend strongly on the functional and the U, and whose real carriers often hop as small polarons."}}, "run_times": {"this_property": ["r²SCAN+U single point with band energies, 5 runs (28 atoms, 120 k-points, spin-polarised): from 41 s (bands at 52 k-points) to 78 s (bands at 320 k-points) on 16 vCPUs (AMD EPYC), summing to 5.0 min.", "BoltzTraP2, band interpolation and Boltzmann transport (28 atoms, 16 bands, 566 irreducible k-points): 17 s on 4 vCPUs (AMD EPYC).", "Together these used 82 vCPU-minutes."]}}